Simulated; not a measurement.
{"formula": "C12H16CuN2O8", "space_group": "P-1", "property": "magnetic ground state among collinear orders", "method": {"name": "r²SCAN+rVV10", "program": "dft", "known_error": "On insulators without a U in our tests, it told rightly whether a magnet has a net moment or is an antiferromagnet in 124 of 135, missed measured ordered moments by 0.4 μB on average, and gave an order to 9 of 22 that really have none. Its competing phases and elements may have used any of our builds. Put on one zero, their energies agreed within 0.13 meV per atom in nine of ten, but about one magnetic run in fifty ended in another state."}, "notes": ["The moments are spins alone, and a site's is that within a sphere whose radius is about 0.4 of its atom's shortest bond.", "A label such as O2 counts that element's sites, in the structure's order.", "r²SCAN binds monovalent Cu in oxides too weakly against divalent Cu and the metal, by about 0.1 eV for each Cu atom in our test against measurement. So it makes Cu₂O unstable against CuO and Cu, though the real one is stable.", "Without a U, the gap in r²SCAN+rVV10 of a compound with moments on an open d shell can be several times too narrow."], "caution": "Some of these results are doubtful; see the notes after them.", "values": {"magnetic_order": "ferromagnetic", "kind_of_order_is_decided_in_this_method": false, "net_moment_μB_per_formula_unit": 1.0, "magnetisation_T": 0.035, "site_moments_μB": {"N": 0.05, "Cu": 0.7, "O2": 0.03}, "list_of_orders": [{"order": "spins opposed in all of the Cu–Cu pairs at 6.18 Å, none at 6.65 Å and none at 9.22 Å", "energy_meV_per_magnetic_atom": -0.5}, {"order": "spins opposed in all of the Cu–Cu pairs at 6.18 Å, none at 6.65 Å and all at 9.22 Å", "energy_meV_per_magnetic_atom": -0.5}, {"order": "spins opposed in all of the Cu–Cu pairs at 6.18 Å, all at 6.65 Å and none at 9.22 Å", "energy_meV_per_magnetic_atom": -0.5}, {"order": "spins opposed in all of the Cu–Cu pairs at 6.18 Å, all at 6.65 Å and all at 9.22 Å", "energy_meV_per_magnetic_atom": -0.5}, {"order": "parallel spins", "energy_meV_per_magnetic_atom": 0}]}, "structure": {"cell": {"a": 6.176, "b": 6.654, "c": 9.219, "alpha": 99.41, "beta": 104.95, "gamma": 109.14}, "sites": [["N", "2i", 0.2277, 0.132, 0.2169], ["H", "2i", 0.0582, 0.9326, 0.6988], ["H", "2i", 0.0677, 0.6596, 0.878], ["H", "2i", 0.137, 0.3452, 0.8496], ["H", "2i", 0.244, 0.7567, 0.055], ["H", "2i", 0.1766, 0.653, 0.5776], ["H", "2i", 0.209, 0.1881, 0.5813], ["H", "2i", 0.3757, 0.3042, 0.8758], ["H", "2i", 0.4674, 0.7888, 0.8501], ["Cu", "1a", 0, 0, 0], ["C", "2i", 0.1381, 0.1279, 0.3347], ["C", "2i", 0.2963, 0.6687, 0.3107], ["C", "2i", 0.2865, 0.1933, 0.4886], ["C", "2i", 0.3707, 0.7179, 0.5993], ["C", "2i", 0.4626, 0.7313, 0.4771], ["C", "2i", 0.469, 0.2106, 0.249], ["O", "2i", 0.0714, 0.5696, 0.2829], ["O", "2i", 0.1712, 0.799, 0.9602], ["O", "2i", 0.2432, 0.2921, 0.9169], ["O", "2i", 0.3956, 0.7244, 0.2126]], "relaxed_in": "r²SCAN+rVV10", "starting_structure": "a measured one from the Crystallography Open Database"}, "ground_state": {"method": "r²SCAN+rVV10", "program": "dft", "energy_above_hull_meV_per_atom": 165}, "notes_on_the_results": {"notes": ["By their coarse meshes of k-points, the list's energies can be several meV off.", "The lowest orders that were compared lie within 1 meV per magnetic atom of each other, so in this method the crystal would order only below about 10 K, if at all, unless other pairs of spins couple more strongly.", "Its volume ends 6% smaller than in the measured structure from which it began. The calculation leaves out thermal and zero-point expansion.", "The magnetic order is undecided, since the lowest states are too close to rank with confidence. One of them has opposed spins and no net moment, and the values are for another.", "No state is clearly lower than this one, of those found from nine collinear starts. The list's distances and energies, per Cu, are from rougher runs with fewer k-points, on the structure relaxed from parallel spins. With the full k-points, and relaxed only where that promised a gain, the best other state lies 0.5 meV per Cu lower. That is so slight that parallel spins are shown by convention. The gap depends on the order: in r²SCAN+rVV10 and on the same k-points, another state, with opposed spins and no net moment, has a gap that is 0.07 eV wider. The list leaves out further states, from 0.0 up."]}}